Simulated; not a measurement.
{"formula": "Mg7Si4O14(OH)2", "space_group": "C2", "property": "the elastic constants, and the bulk, shear and Young's moduli", "method": {"name": "small strains, starting from the crystal as relaxed in SCAN", "program": "VASP 6.6.1", "run_in": "SCAN", "as_run": ["VASP strained the relaxed crystal, in SCAN."], "by_quantity": ["elastic constant C₁₁, elastic constant C₁₂, elastic constant C₁₃, elastic constant C₃₃, elastic constant C₄₄, elastic constant C₆₆: SCAN; in the model cell's axes, which needn't be the real crystal's"], "in_general": "The cell is strained slightly along each independent direction, its atoms are relaxed, and the elastic constants are read from the stresses, in the ground state's own method and magnetic order. The moduli are Hill's means for a dense polycrystal at 0 K. They say how a perfect crystal gives at first, and nothing of when it yields or breaks. Our DFT code, VASP or ABINIT gives the forces and stresses, and our own scripts fit the constants to them. Outside our DFT code they also relax the atoms, and they correct VASP's stress for its cutoff.", "caveats": ["Real hydrous wadsleyite has its Mg vacancies mostly on one site, at random, with H on the O beside them. This is an ordered model of it."]}, "notes": ["VASP strained the relaxed crystal, in SCAN."], "values": {"bulk_modulus_in_GPa": 150, "shear_modulus_in_GPa": 99, "Young's_modulus_in_GPa": 243}, "structure": {"cell": {"a": 10.149, "b": 11.556, "c": 5.648, "beta": 126.38}, "sites": [["Mg", "2a", 0, 0, 0], ["Mg", "2a", 0, 0.2683, 0], ["Mg", "2b", 0, -0.0077, 0.5], ["Mg", "4c", 0.2215, 0.6339, 0.9798], ["Mg", "4c", 0.2286, 0.378, -0.0489], ["H", "4c", 0.0673, 0.1692, 0.4117], ["Si", "4c", 0.1369, 0.5047, 0.3818], ["Si", "4c", 0.1337, 0.7609, 0.3881], ["O", "4c", 0.0102, 0.3996, 0.2509], ["O", "4c", 0.004, 0.8691, 0.2528], ["O", "4c", 0.018, 0.1286, 0.768], ["O", "4c", 0.0339, 0.6324, 0.2869], ["O", "4c", 0.2491, 0.5069, 0.2593], ["O", "4c", 0.2512, 0.5085, 0.7437], ["O", "4c", 0.2411, 0.7539, 0.2631], ["O", "4c", 0.2475, 0.7595, 0.7492]], "relaxed_in": "SCAN", "starting_structure": "a guess, made by putting two H in place of one Mg in eight in wadsleyite from the Crystallography Open Database"}, "notes_on_the_results": {"notes": ["Elastic constants in GPa (atoms relaxed under strains of about 1%, x along a and y in the plane of a and b): C₁₁ = 274, C₁₂ = 67.9, C₁₃ = 93.1, C₂₂ = 308, C₂₃ = 76.5, C₃₃ = 297, C₄₄ = 96.3, C₅₅ = 98.9, C₆₆ = 89.3, C₁₅ = −22.4, C₂₅ = 12.9, C₃₅ = −14.0, C₄₆ = 2.5.", "A polycrystal, by Hill's mean: bulk modulus 150 GPa, shear modulus 98.6 GPa, Young's modulus 243 GPa, Poisson's ratio 0.23."]}, "run_times": {"this_calculation": ["The learned potential PET-OMat, finite-difference Hessian to precondition DFT's relaxation, 9 runs (29 atoms): 15 to 28 s each on 4 vCPUs (Intel Xeon), summing to 3.3 min.", "VASP, SCAN relaxation in a fixed cell for the elastic constants, 9 runs (29 atoms, 72 k-points): from 5.8 min (3 steps) to 15 min (4 steps) on 16 vCPUs, summing to 85 min.", "Together these used 23 vCPU-hours."]}}